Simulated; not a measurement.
{"formula": "LiCdInF6", "space_group": "P4_2nm", "property": "effective masses", "method": {"name": "r²SCAN without spin–orbit coupling or phonons, as the bare bands' conductivity masses, averaged over each edge's carriers at 300 K", "program": "The DFT code and BoltzTraP2 26.3.1", "known_error": "In our tests against HSE06 with spin–orbit coupling, r²SCAN's mean masses were 8% off for the electrons of 12 semiconductors and 13% off for the holes of nine, which were mostly too light."}, "notes": ["A carrier's mass is the harmonic mean over directions.", "The distance to the next band is the least at one k-point, among the states within 0.1 eV of the edge.", "Values are capped at 50 mₑ. A heavier mass is only rough, and the interpolation's noise can make it far too light.", "The remaining notes are on the crystal's structure and ground state.", "The gap of a halide in r²SCAN is typically 25 to 35% too narrow, by our tests."], "structure": {"cell": {"a": 4.917, "c": 9.862}, "sites": [["Li", "2a", 0, 0, 0], ["Cd", "2a", 0, 0, 0.3313], ["In", "2a", 0, 0, 0.6647], ["F", "4c", 0.1844, 0.1844, 0.8315], ["F", "4c", 0.2008, 0.2008, 0.1555], ["F", "4c", 0.2032, 0.2032, 0.5088]], "relaxed_in": "r²SCAN", "starting_structure": "a calculated one from the Alexandria database"}, "values": {"electron_mass_mₑ": 0.55, "electron_masses_by_direction_mₑ": {"in the ab plane": 0.56, "along c": 0.52}, "electron_density_of_states_mass_mₑ": 0.54, "effective_density_of_conduction_states_at_300_K_per_cm3": 1e+19, "conduction_bottom_at": "Γ", "distance_to_the_next_conduction_band_eV": 1.4, "hole_mass_mₑ": 2.6, "hole_masses_by_direction_mₑ": {"in the ab plane": 1.7, "along c": "over 50"}, "hole_density_of_states_mass_mₑ": 18, "effective_density_of_valence_states_at_300_K_per_cm3": 1.9e+21, "valence_top_at": "R", "distance_to_the_next_valence_band_eV": 0.0}, "ground_state": {"method": "r²SCAN", "program": "dft", "energy_above_hull_meV_per_atom": 30, "magnetic_order": "none"}, "notes_on_the_results": {"notes": ["Holes, whose edge lies at R: 1.73 mₑ in the ab plane and over 270 along c, with a harmonic mean of 2.59. Their density-of-states mass, with all bands and valleys, is 17.8 mₑ. Two bands meet at the edge, to within 5 meV."]}, "run_times": {"this_property": ["r²SCAN single point with band energies, 2 runs (18 atoms, 75 k-points): 14 s (bands at 1 k-point) and 25 s (bands at 32 k-points) on 4 vCPUs (Intel Xeon).", "r²SCAN single point with band energies, 5 runs (18 atoms, 75 k-points): from 10 s (bands at 117 k-points) to 24 s (bands at 320 k-points) on 16 vCPUs, summing to 89 s.", "BoltzTraP2, band interpolation and Boltzmann transport (18 atoms, 5 bands, 536 irreducible k-points): 12 s on 4 vCPUs (AMD EPYC).", "Together these used 27 vCPU-minutes."]}}